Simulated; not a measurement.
{"formula": "Na3Li3Fe2F12", "space_group": "Ia-3d", "property": "electronic permittivity and Born charges", "method": {"name": "HSE06 perturbation theory, with the ions held, on the structure from r²SCAN+U (U = 2.5 eV on Fe), in its magnetic order and averaged over that order's domains", "program": "dft", "known_error": "In our tests of HSE06 on 15 magnetic insulators, beside four in which it gave no value or didn't finish, the electronic permittivity was typically 6% from the measured one, and no crystal's mean error was much over 10%, except in two compounds of Eu, whose values were 20 and 51% too high."}, "notes": ["The indices and the reflectance, at normal incidence, hold well below the gap and above the vibrations, and the polarisability is by Clausius and Mossotti's relation.", "Tensors have x along a and y in the plane of a and b, and a Born tensor is that of the atom at its site's listed position, with a row for each direction of the field.", "The structure's stability wasn't tested in HSE06.", "The remaining notes are on the crystal's structure and ground state.", "In our tests on five chlorides and bromides, the gap in r²SCAN with a U was up to 1.5 eV too narrow. We have tested no fluoride, whose gap may be several eV too narrow.", "r²SCAN+U can choose the wrong magnetic order, or give one to a crystal that really has none."], "caution": "The crystal's structure or ground state is in some doubt; see the notes after the results.", "structure": {"cell": {"a": 12.309}, "sites": [["Na", "24c", 0.125, 0, 0.25], ["Li", "24d", 0.375, 0, 0.25], ["Fe", "16a", 0, 0, 0], ["F", "96h", 0.0303, 0.0505, 0.6464]], "relaxed_in": "r²SCAN+U (U = 2.5 eV on Fe)", "starting_structure": "a measured one from the Crystallography Open Database"}, "values": {"electronic_permittivity": 2.03, "refractive_index": 1.42, "principal_refractive_indices": [1.423, 1.423, 1.423], "birefringence": 0.0, "reflectance_below_the_gap": 0.031, "electronic_polarisability_Å3_per_formula_unit": 14.2, "electronic_permittivity_tensor": [[2.03, 0, 0], [0, 2.03, 0], [0, 0, 2.03]], "born_charges_e": [{"site": "Na", "mean": 1.08, "tensor": [[0.99, 0, 0], [0, 1.13, -0.02], [0, -0.02, 1.13]]}, {"site": "Li", "mean": 1.08, "tensor": [[1.08, 0, 0], [0, 1.07, -0.11], [0, 0.11, 1.07]]}, {"site": "Fe", "mean": 3.14, "tensor": [[3.14, 0.05, 0.11], [0.11, 3.14, 0.05], [0.05, 0.11, 3.14]]}, {"site": "F", "mean": -1.06, "tensor": [[-0.84, -0.03, -0.16], [-0.02, -0.86, -0.21], [-0.19, -0.17, -1.49]]}]}, "ground_state": {"method": "r²SCAN+U", "program": "dft", "energy_above_hull_meV_per_atom": 0, "magnetic_order": "antiferromagnetic", "kind_of_order_is_decided_in_this_method": false}, "notes_on_the_results": {"notes": ["The remaining notes are on the crystal's structure and ground state.", "The magnetic order is undecided, since the lowest states are too close to rank with confidence.", "The gap depends on the order: in r²SCAN+U and on the same k-points, another state, with a net moment of 2.5 μB per formula unit, has a gap that is 0.09 eV narrower."]}, "run_times": {"this_property": ["HSE06 single point (80 atoms, 2×2×2 k-mesh, spin-polarised): 4.3 min on 16 vCPUs (Intel Xeon).", "HSE06 DFPT permittivity and Born charges with their ground state (80 atoms, 2×2×2 k-mesh, further k-points of its own for the field's response, spin-polarised): 25 min on 32 vCPUs (Intel Xeon).", "Together these used 15 vCPU-hours."]}}